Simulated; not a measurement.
{"formula": "GaAlP2", "space_group": "P-4m2", "property": "Bader charges", "method": {"name": "r²SCAN, with Bader's analysis of the density", "program": "our DFT code", "known_error": "In our tests on over 100 crystals, our DFT code's and VASP's mean charges of an element differed by 0.01 e in the median, and by about 0.3 e at most, in perchlorates, where our DFT code's match a calculation with all the electrons."}, "notes": ["A Bader charge is not an oxidation state: in a salt it's usually smaller, and in an alloy it also counts how the atoms share the space.", "Our own script averages the atoms' charges, and gives any maximum of the density on a bond between two like atoms of a non-metal or metalloid to those atoms.", "The remaining notes are on the crystal's structure and ground state.", "The gap in r²SCAN is typically 20 to 30% too narrow, by our tests."], "structure": {"cell": {"a": 3.867, "c": 5.464}, "sites": [["Ga", "1a", 0, 0, 0], ["Al", "1c", 0.5, 0.5, 0.5], ["P", "2g", 0, 0.5, 0.2501]], "relaxed_in": "r²SCAN", "starting_structure": "a calculated one from the Materials Project"}, "values": {"mean_charges_e": {"Ga": 0.92, "Al": 2.19, "P": -1.55}, "mean_basin_volumes_Å3": {"Ga": 14.8, "Al": 6.3, "P": 30.3}}, "ground_state": {"method": "r²SCAN", "program": "our DFT code", "energy_above_hull_meV_per_atom": 4, "magnetic_order": "none"}, "run_times": {"this_property": ["Our DFT code, r²SCAN single point with Bader charges (4 atoms, 490 k-points): 6 s on 4 vCPUs (Intel Xeon)."]}}